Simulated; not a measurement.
{"formula": "BaAg2SnSeS3", "space_group": "P1", "property": "point defect", "of": {"defect": "N on S's site", "site": ["S", "1a", 0.1741, 0.0612, 0.5101]}, "method": {"name": "HSE06 supercell at one k-point, with the atoms held where r²SCAN+rVV10 left them after a search in PBEsol, and corrected for its size", "program": "VASP 6.6.1, with our DFT code for the band gap and the permittivities, and pydefect 0.10.1 for the correction"}, "notes": ["Only the nearest neighbours are listed, so longer bonds may be left out.", "A shallow level's depth isn't the hybrid's own, since the model takes its mass and permittivity from the study in r²SCAN.", "The remaining notes are on the crystal's structure and ground state.", "r²SCAN+rVV10 puts Cu's and Ag's filled d levels too high, so such a compound's gap is typically 0.6 to 1.1 eV too narrow, and can close."], "values": {"host_band_gap_eV": 1.21, "stable_charges": [0, -1], "transition_levels": [{"charges": "0/-1", "above_valence_band_eV": 0.04, "below_conduction_band_eV": 1.17, "kind": "shallow acceptor"}]}, "structure": {"cell": {"a": 6.4, "b": 6.44, "c": 6.487, "alpha": 115.2, "beta": 111.86, "gamma": 101.19}, "sites": [["Ag", "1a", 0, 0, 0], ["Ag", "1a", 0.3861, 0.356, 1.0005], ["Ba", "1a", 0.7019, 0.1931, 0.512], ["Sn", "1a", 0.1956, 0.6853, 0.4907], ["Se", "1a", 0.2312, 0.7214, 0.9069], ["S", "1a", 0.1741, 0.0612, 0.5101], ["S", "1a", 0.5612, 0.6531, 0.4849], ["S", "1a", 0.8306, 0.3162, 0.105]], "relaxed_in": "r²SCAN+rVV10", "starting_structure": "a calculated one from the Open Quantum Materials Database"}, "ground_state": {"method": "r²SCAN+rVV10", "program": "our DFT code", "energy_above_hull_meV_per_atom": 4, "magnetic_order": "none"}, "notes_on_the_results": {"notes": ["Charges from +1 to −1 were calculated, in a supercell of 48 atoms whose images lie 10.9 Å apart. There, at one mean-value k-point, away from Γ, VASP relaxed twelve defect structures with PBEsol, and then, with r²SCAN+rVV10, the best at each charge that the defect held. A relaxation stops, often at its first step in the second functional, once it is predicted to gain under 4 meV more in the first or 8 meV in the second, and that gain is counted. One that runs out of steps may have up to 50 meV left. The size correction (after Kumagai and Oba) uses a static permittivity of 10.1 to 14.6 by axis. Of three sites it is on the one that is lowest at a charge of −1, by 0.01 and 0.02 eV in PBEsol. Its other charges were started only there, and on another site its levels may differ.", "VASP then ran HSE06 on two of the defect's structures and on the perfect cell, with the atoms held. Those are the states that were stable in r²SCAN or might become so, and the hybrid hasn't tested any other charge. The valence-band top is the perfect cell's highest level, moved by r²SCAN's step from its k-point to the true top, and the gap of 1.2 eV is HSE06's by our DFT code. These values leave out spin–orbit coupling, which hardly changes the ground state's gap.", "As the Fermi level rises through the gap, the defect's charge goes from 0 to −1. (0/−1) is shallow: no deeper state of its hole was found, and a hydrogen-like model with a calculated band mass of 0.44 free-electron masses binds it by roughly 0.042 eV. No positive state was found to be stable in the gap.", "Counting from the valence-band top, the study from r²SCAN+rVV10's energies, in the same gap, has (0/−1) shallow, about 0.042 eV from the valence-band top by a hydrogen-like model.", "At a charge of −1, it has 1 Sn at 2.01 Å, 2 Ag at 2.21 Å and 2 Ba at 2.83 to 3.34 Å, where S had 1 Sn at 2.40 Å, 2 Ag at 2.49 to 2.88 Å and 2 Ba at 3.31 Å, and one Ag atom has moved 0.8 Å towards the defect's site."], "on_the_method": {"known_error": "Only two deep acceptors' levels were checked, which were 0.06 and 0.13 eV deeper than measured."}}, "run_times": {"this_property": ["Our DFT code, r²SCAN single point (8 atoms, 4×4×4 k-mesh): 13 s on 4 vCPUs (AMD EPYC).", "Our DFT code, r²SCAN single point (8 atoms, 6×6×6 k-mesh): 13 s on 16 vCPUs (AMD EPYC).", "Our DFT code, r²SCAN single point with band energies (8 atoms, 5×5×5 k-mesh, bands at 373 k-points): 24 s on 16 vCPUs (AMD EPYC).", "Our DFT code, r²SCAN single point with band energies, 2 runs (8 atoms, 5×5×5 k-mesh): 21 s (bands at 15 k-points) and 25 s (bands at 30 k-points) on 4 vCPUs (AMD EPYC).", "Our DFT code, HSE06 single point with band energies (8 atoms, 100 k-points, bands at 2 k-points): 5.1 min on 16 vCPUs (AMD EPYC).", "Our DFT code, r²SCAN single point with band energies (8 atoms, 5×5×5 k-mesh, bands at 4 k-points): 26 s on 4 vCPUs (AMD EPYC).", "Our DFT code, r²SCAN DFPT Γ-point phonons, permittivity and Born charges with their ground state (8 atoms, 5×5×5 k-mesh, further k-points of its own for the field's response): 73 s on 16 vCPUs (AMD EPYC).", "pydefect, finite-size charge corrections, 13 runs: 2 to 3 s each on 4 vCPUs (AMD EPYC), summing to 31 s.", "Its runs, timed or not, include those on the perfect crystal, and the semilocal search for the defect's structures."]}}